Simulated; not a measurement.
{"material": "amorphous Al₆₇P₂₅Si₈ oxide", "family": "silicate glasses and oxynitrides", "design": {"base": "Al", "second": "P", "second_percent": 25, "third": "Si", "third_percent": 8, "fourth": null, "fourth_percent": 0, "nitrogen": 0}, "nominal_atomic_percent": {"Al": 24.01, "O": 64.16, "P": 8.96, "Si": 2.87}, "method": "One cell of this glass, which learned potentials quenched from the melt and DFT then relaxed. One cell's values scatter about the glass's. Springs kept the hot anions from pairing. So fast a quench leaves more disorder than a real glass has, and the composition may really crystallise or unmix. VASP then calculated the cells in r²SCAN+rVV10 at one k-point, without spin. A cell counts as relaxed if no force is over 0.15 eV/Å. A learned potential proposes how the ions follow a strain or a field, and directions in which it slides are pinned. That can leave one cell's modulus a fifth too high. The moduli are Voigt's averages, an upper bound. Neighbours are counted within 1.32 times the cation's usual distance to its three nearest anions, and their means are over the cations. The mean bond length averages each kind of bond's median. The formation energy is from the elements' crystals and molecules, whose runs had their own cutoff and k-meshes, with no correction. The electrons' responses are plain r²SCAN's. The spectrum is of independent electrons on a finer mesh, with the empty bands raised by HSE06's shift. Tauc's line is fitted where α is 30,000 to 200,000 per cm, and no gap is given where it ends well below the cells' lowest transitions. The index is at 633 nm, from ε∞ in a finite field, with that spectrum's dispersion.", "check_against_measurements": {"summary": "Against measurements on dense films and bulk glasses of oxides and oxynitrides, this method's mean error, and its root-mean-square error in a change, were: density 1% low and 5% (45 cases); Young's modulus 18% low and 21% (29 cases); index 1% high and 3% (34 cases); dielectric constant κ 3% low and 37% (76 cases); Tauc gap 13% low and 23% (31 cases, and 1 with no value). Over amorphous materials of all sorts, they were 1% high and 2% for 50 bond lengths, and 1% high and 13% for 53 coordination numbers. No formation energy or thermal conductivity was compared.", "properties": {"density": {"bar": "met", "least_change_taken_as_resolved": "12%"}, "Young's modulus": {"bar": "missed, with an error in a change of 21% (23% among films), against a bar of 11% and 64% for predicting no change", "least_change_taken_as_resolved": "26%"}, "refractive index": {"bar": "missed, with an error in a change of 4.1% among films, against a bar of 3.5% and 19% for predicting no change", "least_change_taken_as_resolved": "7%"}, "dielectric constant κ": {"bar": "missed, with an error in a change of 37% (45% among films), against a bar of 15% and 90% for predicting no change", "least_change_taken_as_resolved": "45%"}, "Tauc gap": {"bar": "missed, with an error in a change of 23%, against a bar of 9% and 39% for predicting no change", "least_change_taken_as_resolved": "26%"}, "mean bond length": {"bar": "missed, with an error in a change of 2.7% among films, against a bar of 2% and 22% for predicting no change", "least_change_taken_as_resolved": "4%"}, "mean coordination number": {"bar": "missed, with an error in a change of 13% (15% among films), against a bar of 10% and 69% for predicting no change", "least_change_taken_as_resolved": "17%"}}}, "atoms_in_the_cell": {"Al": 25, "O": 66, "P": 9, "Si": 3}, "density_g_per_cm3": 2.645, "youngs_modulus_gpa": 94.404, "mean_coordination": 4.27, "mean_bond_length_angstrom": 1.713, "formation_energy_ev_per_atom": -2.935, "static_dielectric_constant": 5.541, "refractive_index": 1.553, "tauc_gap_ev": 6.337, "bulk_modulus_gpa": 57.452, "shear_modulus_gpa": 38.497, "electronic_dielectric_constant": 2.382, "hse06_gap_between_levels_at_gamma_ev": 5.962, "failures": [], "structure_from_the_learned_potential": {"cubic_cell_side_angstrom": 10.931, "positions_angstrom": {"Al": [[7.212, 6.837, 8.985], [10.511, 2.755, 2.795], [2.5, 6.657, 0.141], [0.587, 7.971, 4.543], [2.557, 5.712, 8.15], [0.061, 2.538, 8.744], [7.54, 8.492, 6.043], [2.199, 9.584, 0.345], [9.716, 10.918, 7.142], [9.775, 8.136, 7.315], [7.359, 4.239, 10.213], [3.166, 2.682, 8.483], [0.929, 1.154, 0.463], [9.524, 5.656, 5.311], [10.241, 9.809, 10.13], [4.834, 6.532, 5.97], [0.981, 0.136, 2.889], [3.536, 0.9, 4.386], [4.455, 0.052, 9.946], [4.715, 5.01, 9.984], [3.864, 7.818, 9.149], [7.95, 9.997, 3.197], [7.07, 6.948, 3.907], [3.301, 8.92, 6.043], [7.818, 4.018, 3.302]], "O": [[4.244, 6.604, 10.549], [1.694, 6.487, 4.534], [10.683, 4.261, 8.692], [9.11, 5.016, 6.893], [10.121, 9.499, 8.433], [3.656, 3.59, 2.072], [4.051, 1.57, 9.376], [1.159, 3.6, 2.505], [5.825, 10.536, 8.894], [8.985, 6.955, 1.665], [3.311, 4.387, 9.098], [9.292, 9.434, 2.236], [7.968, 2.621, 10.137], [0.029, 7.652, 2.794], [7.796, 2.912, 4.683], [7.605, 5.2, 0.752], [2.426, 4.047, 4.864], [9.664, 1.346, 8.461], [10.151, 2.081, 4.403], [0.886, 10.563, 10.418], [9.022, 9.474, 6.283], [10.884, 1.212, 1.984], [8.236, 0.586, 3.898], [7.579, 8.616, 4.208], [4.732, 0.061, 0.725], [5.807, 1.883, 1.966], [10.596, 2.157, 10.494], [8.971, 0.021, 10.61], [2.172, 6.988, 9.307], [3.117, 10.642, 5.644], [1.786, 0.967, 4.215], [8.045, 7.598, 7.616], [0.625, 9.791, 4.056], [4.104, 7.806, 5.09], [10.418, 8.417, 0.326], [1.537, 8.833, 5.963], [9.118, 3.57, 2.293], [8.257, 5.616, 4.078], [4.55, 0.129, 3.221], [5.473, 3.848, 0.181], [6.155, 4.254, 2.782], [1.57, 5.323, 6.776], [0.381, 0.252, 6.459], [4.028, 9.189, 7.667], [6.249, 9.561, 6.625], [10.171, 7.29, 5.579], [6.66, 10.417, 2.097], [6.521, 6.908, 5.605], [8.676, 1.196, 6.256], [4.005, 6.566, 7.577], [2.076, 10.866, 1.563], [8.6, 5.452, 9.297], [2.126, 8.028, 1.038], [1.577, 2.232, 8.184], [6.25, 5.278, 9.172], [3.506, 9.442, 10.054], [10.466, 6.704, 8.218], [2.099, 2.533, 0.441], [6.609, 7.03, 2.174], [4.718, 4.871, 5.333], [2.144, 5.047, 0.731], [5.771, 8.057, 8.736], [4.285, 2.474, 4.568], [7.392, 7.486, 10.692], [3.781, 3.135, 6.862], [0.025, 4.685, 4.894]], "P": [[5.442, 0.369, 2.003], [5.566, 9.399, 7.948], [9.746, 5.365, 8.247], [7.563, 6.679, 1.031], [9.99, 8.169, 1.767], [1.41, 5.197, 5.261], [3.861, 3.633, 5.456], [2.218, 3.69, 1.423], [8.726, 1.697, 4.844]], "Si": [[1.366, 10.548, 5.425], [5.278, 3.431, 1.753], [9.11, 1.501, 10.037]]}}, "structure_relaxed_by_dft": {"cubic_cell_side_angstrom": 10.954, "positions_angstrom": {"Al": [[7.219, 6.856, 9.007], [10.539, 2.762, 2.803], [2.508, 6.663, 0.141], [0.575, 7.99, 4.546], [2.58, 5.718, 8.166], [0.064, 2.541, 8.755], [7.559, 8.507, 6.065], [2.196, 9.601, 0.337], [9.746, 10.939, 7.152], [9.795, 8.153, 7.339], [7.399, 4.264, 10.224], [3.176, 2.691, 8.499], [0.935, 1.16, 0.461], [9.536, 5.671, 5.322], [10.269, 9.841, 10.146], [4.858, 6.54, 5.988], [0.989, 0.137, 2.889], [3.539, 0.908, 4.4], [4.459, 0.043, 9.964], [4.731, 5.021, 10.01], [3.871, 7.833, 9.168], [7.955, 10.018, 3.214], [7.088, 6.963, 3.922], [3.309, 8.932, 6.051], [7.832, 4.024, 3.315]], "O": [[4.25, 6.617, 10.565], [1.679, 6.499, 4.546], [10.68, 4.256, 8.687], [9.116, 5.04, 6.902], [10.154, 9.515, 8.452], [3.657, 3.572, 2.089], [4.053, 1.56, 9.381], [1.159, 3.611, 2.506], [5.824, 10.543, 8.912], [9.019, 6.967, 1.637], [3.33, 4.392, 9.121], [9.28, 9.436, 2.245], [7.995, 2.64, 10.15], [0.017, 7.679, 2.801], [7.818, 2.905, 4.692], [7.618, 5.215, 0.748], [2.424, 4.069, 4.882], [9.69, 1.345, 8.474], [10.176, 2.089, 4.412], [0.889, 10.596, 10.431], [9.04, 9.493, 6.307], [10.92, 1.223, 1.987], [8.276, 0.579, 3.913], [7.594, 8.634, 4.229], [4.755, 0.057, 0.716], [5.813, 1.883, 1.958], [10.623, 2.159, 10.506], [8.994, 0.024, 10.625], [2.182, 6.992, 9.322], [3.128, 10.655, 5.644], [1.788, 0.965, 4.222], [8.063, 7.619, 7.644], [0.618, 9.817, 4.055], [4.125, 7.815, 5.11], [10.44, 8.467, 0.338], [1.542, 8.846, 5.953], [9.134, 3.568, 2.312], [8.274, 5.626, 4.083], [4.526, 0.153, 3.204], [5.472, 3.864, 0.191], [6.168, 4.252, 2.795], [1.587, 5.347, 6.793], [0.389, 0.243, 6.473], [4.037, 9.195, 7.676], [6.27, 9.569, 6.655], [10.181, 7.307, 5.591], [6.656, 10.451, 2.135], [6.546, 6.92, 5.624], [8.714, 1.195, 6.261], [4.029, 6.567, 7.594], [2.073, 10.883, 1.555], [8.617, 5.464, 9.307], [2.113, 8.042, 1.017], [1.586, 2.246, 8.204], [6.267, 5.295, 9.201], [3.506, 9.457, 10.069], [10.483, 6.71, 8.228], [2.099, 2.54, 0.451], [6.65, 7.045, 2.184], [4.715, 4.886, 5.34], [2.178, 5.049, 0.743], [5.78, 8.068, 8.755], [4.275, 2.484, 4.597], [7.404, 7.496, 10.716], [3.774, 3.17, 6.88], [0.021, 4.697, 4.929]], "P": [[5.44, 0.374, 2.004], [5.573, 9.407, 7.968], [9.758, 5.375, 8.255], [7.589, 6.691, 1.031], [10.005, 8.19, 1.77], [1.407, 5.214, 5.283], [3.858, 3.653, 5.472], [2.228, 3.694, 1.433], [8.753, 1.696, 4.851]], "Si": [[1.37, 10.565, 5.427], [5.284, 3.435, 1.761], [9.13, 1.508, 10.052]]}}, "run_times": ["melt and quench on the learned potential PET-MAD-S 1.6 (with VASP's single points, to correct its pressure), 6 runs (98 to 103 atoms): 5,838 to 14,117 s each on 4 vCPUs (AMD EPYC).", "r²SCAN+rVV10 relaxation in VASP, 6 runs (98 to 103 atoms): 245 to 427 s each on 16 vCPUs (AMD EPYC, Intel Xeon).", "r²SCAN response to a field in VASP, 4 runs (98 to 103 atoms): 1,144 to 2,080 s each on 16 vCPUs (AMD EPYC).", "r²SCAN+rVV10 force constants in VASP, 4 runs (98 to 103 atoms): 363 to 634 s each on 16 vCPUs (AMD EPYC, Intel Xeon).", "r²SCAN+rVV10 elastic constants in VASP, 6 runs (98 to 103 atoms): 740 to 1,121 s each on 16 vCPUs (AMD EPYC).", "HSE06 levels in VASP, 4 runs (98 to 103 atoms): 85 to 112 s each on 16 vCPUs (AMD EPYC, Intel Xeon).", "r²SCAN optical spectrum in VASP, 4 runs (98 to 103 atoms): 287 to 787 s each on 16 vCPUs (AMD EPYC, Intel Xeon).", "r²SCAN response to a field in VASP (again, by damped steps, as the Born charges had missed their sum rule) (98 atoms): 1,720 s on 16 vCPUs (AMD EPYC)."]}